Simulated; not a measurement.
{"formula": "PN4H8Cl", "space_group": "Pbcn", "property": "electric field gradients and quadrupole couplings", "method": {"name": "r²SCAN+rVV10", "program": "dft", "known_error": "In our tests on 74 crystals, 83 quadrupole couplings of various elements lay typically 10% from the measured ones, and within 25% four times in five, though small ones can be far off."}, "notes": ["The gradients are for atoms at rest. Vzz is the tensor's principal value of largest size. A coupling is the size of eQVzz/h, for the isotope's tabulated quadrupole moment Q (Stone, IAEA, INDC(NDS)-0833, 2021). A site's number counts its element's sites in the structure's order.", "Our tests had no ²H, and no ¹⁴N in a molecule. Where water or a CH₃, NH₃ or NH₄ group turns, a measured coupling is an average, and can be far smaller.", "The remaining notes are on the crystal's structure and ground state.", "In a crystal of molecules, the gap in r²SCAN+rVV10 was typically 35 to 45% narrower than by G₀W₀ in our tests."], "caution": "Some of these results are doubtful; see the notes after them.", "values": {"sites": {"P": {"Vzz_1e21_V_per_m2": 1.73, "asymmetry": 0.07}, "N1": {"Vzz_1e21_V_per_m2": -8.32, "asymmetry": 0.05, "isotope": "14N", "quadrupole_coupling_size_MHz": 4.11, "highest_NQR_line_MHz": 3.14}, "N2": {"Vzz_1e21_V_per_m2": -8.18, "asymmetry": 0.08, "isotope": "14N", "quadrupole_coupling_size_MHz": 4.05, "highest_NQR_line_MHz": 3.12}, "H1": {"Vzz_1e21_V_per_m2": 3.63, "asymmetry": 0.16, "isotope": "2H", "quadrupole_coupling_size_MHz": 0.251, "highest_NQR_line_MHz": 0.198}, "H2": {"Vzz_1e21_V_per_m2": 3.42, "asymmetry": 0.16, "isotope": "2H", "quadrupole_coupling_size_MHz": 0.237, "highest_NQR_line_MHz": 0.187}, "H3": {"Vzz_1e21_V_per_m2": 3.45, "asymmetry": 0.17, "isotope": "2H", "quadrupole_coupling_size_MHz": 0.239, "highest_NQR_line_MHz": 0.189}, "H4": {"Vzz_1e21_V_per_m2": 3.39, "asymmetry": 0.17, "isotope": "2H", "quadrupole_coupling_size_MHz": 0.234, "highest_NQR_line_MHz": 0.186}, "Cl": {"Vzz_1e21_V_per_m2": 1.03, "asymmetry": 0.92, "Vzz_axis": "at 26° to the line to its nearest atom, an H", "isotope": "35Cl", "quadrupole_coupling_size_MHz": 2.03, "highest_NQR_line_MHz": 1.15}}}, "structure": {"cell": {"a": 4.404, "b": 16.192, "c": 7.668}, "sites": [["P", "4c", 0, 0.128, 0.25], ["N", "8d", 0.1572, 0.1916, 0.1124], ["N", "8d", 0.1763, 0.0652, 0.3785], ["H", "8d", 0.2273, 0.2479, 0.1529], ["H", "8d", 0.2623, 0.1693, 0.0042], ["H", "8d", 0.2525, 0.0098, 0.3349], ["H", "8d", 0.2595, 0.084, 0.4955], ["Cl", "4c", 0, 0.3851, 0.25]], "relaxed_in": "r²SCAN+rVV10", "starting_structure": "a measured one from the Crystallography Open Database"}, "ground_state": {"method": "r²SCAN+rVV10", "program": "dft", "energy_above_hull_meV_per_atom": 17, "magnetic_order": "none"}, "notes_on_the_results": {"notes": ["By Löwdin's projections, Cl's p orbital along the axis of Vzz holds 1.86 electrons, and the two across it 1.90 each on average. These counts move charge from anions to cations, so they compare only between sites with like neighbours, and to about 0.03 electron. In our tests an imbalance of under 0.2 electron followed the gradient poorly.", "Where the asymmetry is near 1, Vzz's sign and axis say little.", "The remaining notes are on the crystal's structure and ground state.", "Its volume ends 5% smaller and its cell's a ends 6% shorter than in the measured structure from which it began. The calculation leaves out thermal and zero-point expansion."]}, "run_times": {"this_property": ["r²SCAN+rVV10 single point with electric field gradients (56 atoms, 80 k-points): 16 s on 16 vCPUs (AMD EPYC).", "r²SCAN+rVV10 single point (56 atoms, 80 k-points): 21 s on 16 vCPUs (AMD EPYC).", "Together these used 9.9 vCPU-minutes."]}}